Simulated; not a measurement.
{"formula": "HfZrO4", "space_group": "I4_1md", "property": "surface energy and band edges", "of": {"face": "(2 1 1)", "terminations": ["O, with Hf at 0.39 Å, O at 0.78 Å, O at 0.94 Å and Hf at 1.09 Å beneath it as cut", "O, with Zr at 0.16 Å, O at 0.32 Å, O at 0.47 Å and Zr at 0.85 Å beneath it as cut"]}, "method": {"name": "r²SCAN on a slab, with HSE06 for the band edges that are marked so", "program": "dft", "known_error": "In our tests on ten faces, ionisation energies were on average 0.4 eV off in HSE06 and 0.8 in r²SCAN, and up to 1.1 and 1.7 too low (MgO), and seven faces' affinities 0.3 and 0.4 eV off on average, and up to 0.9 and 1.2; the surface energy is untested."}, "notes": ["The band edges are the crystal's own, and leave out the face's states in the gap, which either side may hold.", "The cut parts a slightly buckled plane of atoms, and a face that ends in the whole plane can have very different values.", "The slab's two sides differ, so its energy and stress are their means, and any pair of numbers is in the order of the terminations.", "The slab is bare and stoichiometric. A learned potential (PET-OMat) chose its cut and starting positions, from which r²SCAN relaxed it, with its middle held. A reconstruction may have been missed.", "The values leave out spin–orbit coupling.", "The remaining notes are on the crystal's structure and ground state.", "The gap in r²SCAN is typically 20 to 30% too narrow, by our tests."], "values": {"mean_surface_energy_J_per_m2": 1.64, "ionisation_energy_eV": [7.08, 6.82], "electron_affinity_eV": [2.74, 2.48], "ionisation_energy_hse06_eV": [7.78, 7.54], "electron_affinity_hse06_eV": [2.34, 2.1], "empty_surface_states_below_conduction_bottom_eV": 0.21, "mean_tensile_surface_stress_averaged_over_directions_N_per_m": -0.4, "outer_atoms_move_out_from_slab_middle_A": [{"O": 0.05}, {"O": 0.3}]}, "structure": {"cell": {"a": 6.863, "c": 6.478}, "sites": [["Hf", "4a", 0, 0, 0], ["Zr", "4a", 0, 0, 0.5], ["O", "8b", 0, 0.1942, 0.7518], ["O", "8b", 0, 0.195, 0.2479]], "relaxed_in": "r²SCAN", "starting_structure": "a calculated one from the Alexandria database", "slab": {"atoms": 72, "thickness_A": 16.6, "surface_cell": {"a": 5.83, "b": 9.44, "gamma": 92.7}}}, "ground_state": {"method": "r²SCAN", "program": "dft", "energy_above_hull_meV_per_atom": 52, "magnetic_order": "none"}, "notes_on_the_results": {"notes": ["The cut breaks 9.1 Hf–O (2.09 Å) and 5.5 Zr–O (2.10 to 2.11 Å) bonds per nm², for the two new faces together.", "Another cut of this face gives 1.64 J/m², as the mean of its two sides.", "The remaining notes are on the crystal's structure and ground state.", "Another structure of this formula, one from the Materials Project in space group I4_1md too but with its atoms arranged differently, lies 14 meV per atom below the crystal."]}, "run_times": {"this_property": ["The learned potential PET-OMat, first guess at the structure, which DFT may not use (12 atoms): 9 s on 4 vCPUs (AMD EPYC).", "The learned potential PET-OMat, screening and relaxations of candidate slabs, 3 runs (at most 128 atoms): from 62 s (1 face) to 6.8 min (13 faces) on 16 vCPUs, summing to 10 min.", "r²SCAN relaxation in a fixed cell, 8 runs (cell with vacuum): from 18 s (36 atoms, 9 k-points, 5 steps) to 1.9 min (72 atoms, 6 k-points, 9 steps) on 16 vCPUs (Intel Xeon), summing to 6.8 min.", "r²SCAN single point, 6 runs: from 12 s (12 atoms, 80 k-points) to 57 s (36 atoms, 12 k-points, cell with vacuum) on 4 vCPUs (Intel Xeon), summing to 2.7 min.", "r²SCAN single point, 11 runs (cell with vacuum): from 17 s (36 atoms, 16 k-points) to 97 s (72 atoms, 12 k-points) on 16 vCPUs (Intel Xeon), summing to 8.1 min.", "r²SCAN single point with band energies, 4 runs (cell with vacuum): from 73 s (60 atoms, 12 k-points, bands at 16 k-points) to 3.4 min (60 atoms, 16 k-points, bands at 38 k-points) on 16 vCPUs (Intel Xeon), summing to 9.2 min.", "r²SCAN single point with band energies, 2 runs (12 atoms, bands at 1 k-point): 6 s (32 k-points) and 6 s (45 k-points) on 4 vCPUs (Intel Xeon).", "HSE06 single point with band energies (12 atoms, 32 k-points, bands at 1 k-point): 15 s on 16 vCPUs (AMD EPYC).", "HSE06 single point, 4 runs (cell with vacuum): from 40 s (36 atoms, 4 k-points) to 2.4 min (48 atoms, 6 k-points) on 16 vCPUs, summing to 5.3 min.", "Together these used 11 vCPU-hours.", "These runs were for 4 cuts of its faces together."]}}